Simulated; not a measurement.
{"formula": "Rb2KNi2F7", "space_group": "I4/mmm", "property": "effective masses", "method": {"name": "r²SCAN+U without spin–orbit coupling or phonons, as the bare bands' conductivity masses, averaged over each edge's carriers at 300 K", "program": "The DFT code and BoltzTraP2 26.3.1"}, "notes": ["A carrier's mass is the harmonic mean over directions.", "The distance to the next band is the least at one k-point, among the states within 0.1 eV of the edge.", "The moments are held in their order, which a real crystal may have lost at 300 K. Another order, even of nearly the same energy, can halve or double a heavy mass.", "Values are capped at 50 mₑ. A heavier mass is only rough, and the interpolation's noise can make it far too light.", "These masses can depend strongly on the U, and with the same U two codes differed by a quarter in one of our tests. Real carriers in such a crystal may hop as small polarons, which are left out.", "The remaining notes are on the crystal's structure and ground state.", "In our tests on five chlorides and bromides, the gap in r²SCAN with a U was up to 1.5 eV too narrow. We have tested no fluoride, whose gap may be several eV too narrow.", "r²SCAN+U can choose the wrong magnetic order, or give one to a crystal that really has none."], "caution": "Some of these results are doubtful; see the notes after them.", "values": {"electron_mass_mₑ": 4.5, "electron_masses_by_direction_mₑ": {"in the ab plane": 3.0, "along c": "over 50"}, "electron_density_of_states_mass_mₑ": 8.1, "effective_density_of_conduction_states_at_300_K_per_cm3": 5.7e+20, "distance_to_the_next_conduction_band_of_its_spin_eV": 0.0, "hole_mass_mₑ": 40, "hole_masses_by_direction_mₑ": {"in the ab plane": 27, "along c": "over 50"}, "hole_density_of_states_mass_mₑ": 34, "effective_density_of_valence_states_at_300_K_per_cm3": 5.1e+21, "distance_to_the_next_valence_band_of_its_spin_eV": 0.0}, "structure": {"cell": {"a": 4.057, "c": 21.719}, "sites": [["Rb", "4e", 0, 0, 0.184], ["K", "2a", 0, 0, 0], ["Ni", "4e", 0, 0, 0.4075], ["F", "2b", 0, 0, 0.5], ["F", "4e", 0, 0, 0.3154], ["F", "8g", 0, 0.5, 0.0908]], "relaxed_in": "r²SCAN+U (U = 2.4 eV on Ni)", "starting_structure": "a calculated one from the Alexandria database"}, "ground_state": {"method": "r²SCAN+U", "program": "dft", "energy_above_hull_meV_per_atom": 0, "magnetic_order": "antiferromagnetic"}, "notes_on_the_results": {"notes": ["Electrons: 3.02 mₑ in the ab plane and 2100 along c, with a harmonic mean of 4.52. Their density-of-states mass, with all bands and valleys, is 8.06 mₑ. Two bands of one spin meet at the edge, to within 5 meV.", "Holes: 27.0 mₑ in the ab plane and 2200 along c, with a harmonic mean of 40.2. Their density-of-states mass, with all bands and valleys, is 34.4 mₑ. Two bands of one spin meet at the edge, to within 5 meV.", "The magnetic cell is twice as large as the crystal's primitive cell. That folds the bands, so the next band can be the same one, brought from another wavevector."], "on_the_method": {"known_error": "We have no test on magnets or on bands as narrow as its electrons' and holes', whose masses depend strongly on the functional and the U, and whose real carriers often hop as small polarons."}}, "run_times": {"this_property": ["r²SCAN+U single point with band energies, 5 runs (24 atoms, 128 k-points, spin-polarised): from 12 s (bands at 1 k-point) to 3.2 min (bands at 320 k-points) on 16 vCPUs, summing to 7.2 min.", "BoltzTraP2, band interpolation and Boltzmann transport (24 atoms, 28 bands, 210 irreducible k-points): 6 s on 4 vCPUs (Intel Xeon).", "Together these used 1.9 vCPU-hours."]}}